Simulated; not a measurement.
{"formula": "Ca2GeAs2", "space_group": "Cmc2_1", "property": "effective masses", "method": {"name": "r²SCAN without spin–orbit coupling or phonons, as the bare bands' conductivity masses, averaged over each edge's carriers at 300 K", "program": "The DFT code and BoltzTraP2 26.3.1", "known_error": "In our tests against HSE06 with spin–orbit coupling, r²SCAN's mean masses were 8% off for the electrons of 12 semiconductors and 13% off for the holes of nine, which were mostly too light."}, "notes": ["A carrier's mass is the harmonic mean over directions.", "The distance to the next band is the least at one k-point, among the states within 0.1 eV of the edge.", "Coordinates of k are in the reciprocal axes of the conventional cell."], "caution": "The crystal's structure or ground state is in some doubt; see the notes after the results.", "structure": {"cell": {"a": 3.952, "b": 19.444, "c": 6.336}, "sites": [["Ca", "4a", 0, 0.0378, 0], ["Ca", "4a", 0, 0.1937, 0.312], ["Ge", "4a", 0, 0.389, 0.2063], ["As", "4a", 0, 0.189, 0.7974], ["As", "4a", 0, 0.4214, 0.8298]], "relaxed_in": "r²SCAN", "starting_structure": "a calculated one from the Open Quantum Materials Database"}, "values": {"electron_mass_mₑ": 0.34, "electron_masses_by_direction_mₑ": {"along a": 0.14, "along c": 0.78, "along b": 2.7}, "electron_density_of_states_mass_mₑ": 0.96, "effective_density_of_conduction_states_at_300_K_per_cm3": 2.3e+19, "conduction_bottom_at": "near k = (0, 0, 0.4)", "distance_to_the_next_conduction_band_eV": 0.0, "hole_mass_mₑ": 0.29, "hole_masses_by_direction_mₑ": {"along b": 0.21, "along a": 0.23, "along c": 0.84}, "hole_density_of_states_mass_mₑ": 0.5, "effective_density_of_valence_states_at_300_K_per_cm3": 8.9e+18, "valence_top_at": "near k = (0.08, 1, 0)", "distance_to_the_next_valence_band_eV": 0.57}, "ground_state": {"method": "r²SCAN", "program": "dft", "energy_above_hull_meV_per_atom": 91, "magnetic_order": "none"}, "notes_on_the_results": {"notes": ["The remaining notes are on the crystal's structure and ground state.", "Another structure of this formula, one built by analogy with a form of Ba₂GeAs₂, in space group P2_1/c, lies 35 meV per atom below the crystal.", "In r²SCAN, a gap as narrow as this crystal's is often half the real one, or less."]}, "run_times": {"this_property": ["r²SCAN single point with band energies, 2 runs (10 atoms, 135 k-points): 18 s (bands at 2 k-points) and 34 s (bands at 62 k-points) on 4 vCPUs (Intel Xeon).", "r²SCAN single point with band energies, 5 runs (10 atoms, 135 k-points): from 13 s (bands at 320 k-points) to 21 s (bands at 213 k-points) on 16 vCPUs, summing to 79 s.", "BoltzTraP2, band interpolation and Boltzmann transport (10 atoms, 4 bands, 733 irreducible k-points): 25 s on 4 vCPUs (Intel Xeon).", "Together these used 26 vCPU-minutes."]}}